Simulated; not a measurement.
{"formula": "Sr5Cr2N6", "space_group": "C2/c", "property": "lattice thermal conductivity", "of": {"temperature_K": 300}, "method": {"name": "the phonons' Boltzmann equation with three-phonon, four-phonon and isotope scattering but none by spins, and wave-like tunnelling between branches, on forces from r²SCAN", "program": "The DFT code, phono3py 4.13 and FourPhonon 1.3, with our own scripts for the force constants", "known_error": "In our test of r²SCAN near 300 K on 44 crystals that are bonded in three dimensions, it lay typically 13% above single crystals' measured values and 50% above polycrystals', and one in ten was off by a factor of 2. None of those was a metal or a magnet, or held hydrogen."}, "notes": ["The crystal is taken as perfectly ordered, and any mixing of its elements on one kind of site, as in a solid solution, would usually lower the conductivity, and greatly if their masses differ widely.", "The conductivity is a mean over directions, for the perfect lattice as it is at 0 K, whether or not that survives to this temperature.", "The force constants were fitted to the forces in 70 randomly displaced supercells, without the long-range forces of Born charges, for which the crystal's gap in r²SCAN is too narrow.", "The forces are those of the antiferromagnetic state that was calculated, at 0 K. Heat that the spins carry is left out, and so is their scattering of phonons. That scattering would lower the lattice's part, above all where the spins are disordered. In our test at 300 K, MnF₂, MnO and MnTe, and NiO and Fe₂O₃ with a U, came out at 0.7 to 1.4 times their measured conductivities, but Cr₂O₃ at 3.4 times.", "The strongest bonds set the cubic forces' share, which says little of a loosely held atom.", "The carriers' medians are weighted by the heat that each mode carries, and that of the free path needn't be the product of the other two. These medians follow whichever modes still carry the heat, so more scattering can raise them.", "Branches are counted from the lowest at each wavevector.", "The phonons' mesh has 210 wavevectors, and a listed mode's share of the heat is that of all its equivalent wavevectors together. The modes nearest Γ also stand for the longer waves that the mesh misses, so their shares, and those of the lowest frequencies, depend on the mesh. The four-phonon rates are sampled at random, so the lifetime and share of a mode that is scattered mostly that way can be far off.", "Tunnelling between branches is in the conductivity, and is left out of the shares of the heat and of the medians.", "An element's sites are numbered in the order in which the structure lists them.", "The heat capacity and the diffusivity too are the vibrations' alone.", "Wavevectors q are in the reciprocal axes of the conventional cell.", "The remaining notes are on the crystal's structure and ground state.", "r²SCAN can choose the wrong magnetic order, or give one to a crystal that really has none."], "caution": "The crystal's structure or ground state is in some doubt; see the notes after the results.", "structure": {"cell": {"a": 10.252, "b": 6.514, "c": 13.527, "beta": 101.35}, "sites": [["Sr", "4e", 0, 0.1128, 0.25], ["Sr", "8f", 0.0684, 0.2348, 0.9969], ["Sr", "8f", 0.1583, 0.4159, 0.7161], ["Cr", "8f", 0.2246, 0.3628, 0.4277], ["N", "8f", 0.0636, 0.4477, 0.3724], ["N", "8f", 0.1509, 0.0483, 0.6427], ["N", "8f", 0.2234, 0.0668, 0.436]], "relaxed_in": "r²SCAN", "starting_structure": "a calculated one from the Materials Project"}, "values": {"conductivity_W_per_m_K": 1.4, "conductivity_by_axis_W_per_m_K": {"a": 1.5, "b": 1.4, "c": 1.2}, "isotopically_pure_conductivity_W_per_m_K": 1.4, "conductivity_in_100_nm_grains_W_per_m_K": 1.2, "conductivity_by_axis_within_one_100_nm_grain_W_per_m_K": {"a": 1.4, "b": 1.2, "c": 1.1}, "frequency_below_which_heat_is_carried_in_100_nm_grains_cm-1": {"50%": 71, "90%": 202}, "percent_of_heat_by_the_lowest_three_branches_in_100_nm_grains": 38, "lattice_thermal_diffusivity_mm2_per_s": 0.69, "isochoric_heat_capacity_MJ_per_m3_K": 2.0, "heat_carriers": {"median_free_path_nm": 5.0, "median_speed_km_per_s": 1.8, "median_lifetime_ps": 3.3, "percent_of_heat_capacity_that_carries_half_the_heat": 1.6}, "frequency_below_which_heat_is_carried_cm-1": {"50%": 60, "90%": 187}, "percent_of_heat_by_frequency_cm-1": {"0 to 50": 43, "50 to 100": 26, "100 to 150": 14, "150 to 200": 9, "200 to 250": 1, "250 to 300": 1, "300 to 350": 1, "350 to 400": 1, "over 400": 4}, "percent_of_heat_by_branch": {"1": 16, "2": 20, "3": 10, "4": 5, "5": 6, "6": 3, "7 to 78": 41}, "modes_that_carry_the_most_heat": [{"branch": 2, "at": "q = (0, 1/7, 0)", "equivalent_wavevectors": 2, "frequency_cm-1": 25, "speed_km_per_s": 3.3, "lifetime_ps": 30, "percent_of_heat": 4.9}, {"branch": 3, "at": "q = (0, 1/7, 0)", "equivalent_wavevectors": 2, "frequency_cm-1": 34, "speed_km_per_s": 4.1, "lifetime_ps": 13, "percent_of_heat": 3.5}, {"branch": 2, "at": "q = (1/5, 1/7, 0)", "equivalent_wavevectors": 4, "frequency_cm-1": 30, "speed_km_per_s": 2.9, "lifetime_ps": 15, "percent_of_heat": 3.3}, {"branch": 1, "at": "q = (1/5, 1/7, 0)", "equivalent_wavevectors": 4, "frequency_cm-1": 25, "speed_km_per_s": 2.5, "lifetime_ps": 16, "percent_of_heat": 2.7}, {"branch": 1, "at": "q = (0, 0, 1/3)", "equivalent_wavevectors": 2, "frequency_cm-1": 24, "speed_km_per_s": 2.7, "lifetime_ps": 17, "percent_of_heat": 2.3}, {"branch": 3, "at": "q = (1/5, 0, 0)", "equivalent_wavevectors": 2, "frequency_cm-1": 35, "speed_km_per_s": 5.1, "lifetime_ps": 6.7, "percent_of_heat": 2.3}, {"branch": 1, "at": "q = (0, 1/7, 0)", "equivalent_wavevectors": 2, "frequency_cm-1": 19, "speed_km_per_s": 2.4, "lifetime_ps": 24, "percent_of_heat": 2.1}, {"branch": 1, "at": "q = (1/5, 0, 0)", "equivalent_wavevectors": 2, "frequency_cm-1": 18, "speed_km_per_s": 2.7, "lifetime_ps": 23, "percent_of_heat": 2.1}], "heat_capacity_weighted_anharmonic_linewidth_percent_of_frequency": 2.6, "cubic_forces_at_classical_thermal_displacements_percent_of_harmonic": 15, "four_phonon_percent_of_heat_carrying_phonons_scattering": 18, "tunnelling_percent_of_conductivity": 24}, "ground_state": {"method": "r²SCAN", "program": "dft", "energy_above_hull_meV_per_atom": 67, "magnetic_order": "antiferromagnetic"}, "notes_on_the_results": {"notes": ["The conductivity would be 24% higher without four-phonon scattering, and 1% lower in the relaxation-time approximation.", "Our own correction for the longest sound waves, which phono3py's mesh samples poorly, gives 11% of the conductivity.", "The grains' walls are taken to scatter every phonon. The conductivity in grains includes 0.33 W/(m K) of tunnelling, which was calculated again with the walls' scattering added to the modes' widths. The values by axis within one grain include tunnelling.", "Tunnelling isn't calculated again for the mean values without four-phonon scattering and with one isotope of each element, but is held at 0.33 W/(m K).", "By the fitted force constants, the lowest optical mode at Γ is 50 cm⁻¹, moving the atoms mostly along a, with 94% of its kinetic energy on Sr (90% on Sr2); and the lowest mode of the waves that double the cell, at q = (0, 0, 1/2), is 34 cm⁻¹, moving the atoms mostly along a, with 82% of its kinetic energy on Sr (44% on Sr2 and 24% on Sr3) and 11% on Cr. Under 40 cm⁻¹ the fit can be off by tens of cm⁻¹, and can hide a weak instability. A mode can be low because its atoms are heavy, so these shares needn't show which atom is held most loosely.", "A separate calculation of its harmonic spectrum, by frozen waves, found no imaginary mode at its own wavevectors.", "The remaining notes are on the crystal's structure and ground state.", "Calculated moments can open a gap as narrow as this crystal's in one that is really a metal, as r²SCAN's do in TaSe₂, though a real gap may also be wider."]}, "run_times": {"this_property": ["Drawing of randomly displaced supercells: 5 s on 4 vCPUs (Intel Xeon).", "r²SCAN single point, 74 runs (spin-polarised): from 70 s (78 atoms, 16 k-points) to 23 min (130 atoms, 36 k-points) on 16 vCPUs, summing to 6.5 h.", "phono3py and FourPhonon, phonon Boltzmann transport with three-phonon scattering and randomly sampled four-phonon processes, after a fit of force constants to given forces (26 atoms, 210 three-phonon q-points): 7.8 min on 16 vCPUs (AMD EPYC).", "Together these used 106 vCPU-hours."]}}